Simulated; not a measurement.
{"formula": "WNi6Pt2", "space_group": "P-1", "property": "magnetic ground state among collinear orders", "method": {"name": "r²SCAN", "program": "dft", "known_error": "On metals of V to Ni other than oxides and halides in our tests, it told rightly whether a magnet has a net moment or is an antiferromagnet in 82 of 96, made strong magnets' net moments 14% too large on average, and gave moments to 13 of 22 that have no magnetic order. Its competing phases and elements may have used any of our builds. Put on one zero, their energies agreed within 0.13 meV per atom in nine of ten, but about one magnetic run in fifty ended in another state."}, "notes": ["The moments are spins alone, and a site's is that within a sphere whose radius is about 0.4 of its atom's shortest bond.", "A label such as Ni1 counts that element's sites, in the structure's order.", "The values with spin–orbit coupling rest on a further run, with no atom moved and the spins started along c. All the others leave it out.", "Moments that are too large can reverse the polarisation's sign, as they do in iron.", "In our tests r²SCAN made most magnetic metals' net moments too large, a few by over half. A weak moment can be several times too large, and even a large one may not be real."], "caution": "Some of these results are doubtful; see the notes after them.", "values": {"magnetic_order": "ferromagnetic", "kind_of_order_is_decided_in_this_method": false, "net_moment_μB_per_formula_unit": 2.16, "magnetisation_T": 0.23, "site_moments_μB": {"W": -0.05, "Ni1": 0.37, "Ni2": 0.11, "Ni3": 0.43, "Ni4": 0.54, "Ni5": 0.48, "Ni6": 0.29, "Pt1": 0.14, "Pt2": 0.07}, "spin_polarisation_at_fermi_level_percent": -38, "with_spin_orbit": {"sizes_of_spin_moments_μB": {"Ni": {"from": 0.08, "to": 0.51}}, "net_spin_moment_μB_per_formula_unit": 1.94}, "without_it_on_the_same_k_points": {"sizes_of_spin_moments_μB": {"Ni": {"from": 0.1, "to": 0.54}}, "net_spin_moment_μB_per_formula_unit": 2.13}, "list_of_orders": [{"order": "parallel spins", "energy_meV_per_magnetic_atom": 0}, {"order": "spins opposed in none of the Ni1–Ni4 pairs at 2.50 Å, none of the Ni5–Ni5 pairs at 2.58 Å and all of the Ni1–Ni1 pairs at 2.67 Å (0.4 μB on only 4/5 of the Ni)", "energy_meV_per_magnetic_atom": 0.7}, {"order": "spins opposed in none of the Ni1–Ni4 pairs at 2.50 Å, all of the Ni5–Ni5 pairs at 2.58 Å and none of the Ni1–Ni1 pairs at 2.67 Å (0.4 μB on only 4/5 of the Ni)", "energy_meV_per_magnetic_atom": 0.8}]}, "structure": {"cell": {"a": 4.496, "b": 5.734, "c": 8.937, "alpha": 75.3, "beta": 80.29, "gamma": 82.85}, "sites": [["W", "2i", 0.0022, 0.4901, 0.2443], ["Ni", "2i", 0.1104, 0.2687, 0.5218], ["Ni", "2i", 0.1151, 0.2851, 0.0267], ["Ni", "2i", 0.2298, 0.0632, 0.3056], ["Ni", "2i", 0.3242, 0.8402, 0.5813], ["Ni", "2i", 0.3356, 0.8298, 0.0803], ["Ni", "2i", 0.4465, 0.6073, 0.8686], ["Pt", "2i", 0.2108, 0.0454, 0.8091], ["Pt", "2i", 0.4373, 0.6076, 0.3579]], "relaxed_in": "r²SCAN", "starting_structure": "a calculated one from the Alexandria database"}, "ground_state": {"method": "r²SCAN", "program": "dft", "energy_above_hull_meV_per_atom": 58}, "notes_on_the_results": {"notes": ["By their coarse meshes of k-points, the list's energies can be several meV off.", "The polarisation is averaged over about 0.1 eV, and is negative since it favours the minority spin.", "The magnetic order is undecided, since the lowest states are too close to rank with confidence. One of them has opposed spins and no net moment, and the values are for another. DFT often gives a metal weak moments that the real one lacks, so this one's may not be real.", "This is the lowest state found from 56 collinear starts. The list's distances and energies, per magnetic atom, are from rougher runs with fewer k-points, on the structure relaxed from parallel spins. With the two compared states relaxed and with the full k-points, the best other state lies 0.2 meV per magnetic atom higher. The list leaves out further states, from +2.0 up. The atoms that count as magnetic here are 5/6 of the Ni."]}}